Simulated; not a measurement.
{"formula": "CsZnIn2Br5", "space_group": "I4/mcm", "property": "relaxed structure and formation energy", "method": {"name": "r²SCAN+rVV10", "program": "dft"}, "notes": ["A learned potential took the relaxation's first steps, and DFT finished it. No distortion of lower symmetry was looked for, except any that an order of spins or orbitals brings, so the crystal may be unstable against one.", "The hull is built from a list of measured and predicted phases of these elements, in the same method. Most of those were relaxed by a learned potential and then loosely by DFT, which in a few left the potential's cell as it was.", "A label such as Br1 counts that element's sites, in the structure's order.", "The formation energy is relative to bcc Cs, hcp Zn, fcc In and solid Br₂.", "Our list of phases has no other structure of this formula, so none was compared.", "The gap of a halide in r²SCAN+rVV10 is typically 25 to 35% too narrow, by our tests."], "structure": {"cell": {"a": 8.793, "c": 15.051}, "sites": [["Cs", "4a", 0, 0, 0.25], ["Zn", "4b", 0, 0.5, 0.25], ["In", "8h", 0.1592, 0.6592, 0], ["Br", "4c", 0, 0, 0], ["Br", "16l", 0.1511, 0.6511, 0.3504]], "relaxed_in": "r²SCAN+rVV10", "before_relaxation": {"source": "a calculated one from the Alexandria database", "space_group": "I4/mcm", "cell": {"a": 9.093, "c": 15.345}, "sites": [["Cs", "4a", 0, 0, 0.25], ["Zn", "4b", 0, 0.5, 0.25], ["In", "8h", 0.1659, 0.6659, 0], ["Br", "4c", 0, 0, 0], ["Br", "16l", 0.1469, 0.6469, 0.3507]]}}, "values": {"formation_energy_eV_per_atom": -1.15, "energy_above_hull_meV_per_atom": 3, "cohesive_energy_eV_per_atom": 2.83, "band_gap_eV": 2.7, "gap_is_direct": true, "least_direct_gap_eV": 2.7, "density_g_per_cm3": 4.72, "volume_Å3_per_atom": 32.33, "magnetic_order": "none", "dimensions_of_bonding": 3, "is_polar": false, "nearest_neighbours_Å": {"Zn–Br": 2.41, "In–Br": 3.26, "Cs–Br": 3.67}, "neighbours": {"Cs": "10 Br (8 at 3.67 and 2 at 3.76 Å)", "Zn": "4 Br at 2.41 Å [ZnBr₄ tetrahedron, angles 102 to 113°]", "In": "8 Br (2 at 3.26, 2 at 3.31 and 4 at 3.54 Å)", "Br1": "4 In at 3.31 Å and 2 Cs at 3.76 Å", "Br2": "1 Zn at 2.41 Å, 3 In (1 at 3.26 and 2 at 3.54 Å) and 2 Cs at 3.67 Å"}, "shortest_distances_of_other_pairs_Å": {"In–In": 3.96}, "lowest_mixture_of_other_formulas": [{"formula": "InBr", "space_group": "Cmcm", "share_of_atoms": 0.444, "formation_energy_eV_per_atom": -0.741, "structure_is_from": "the Materials Project"}, {"formula": "Cs2ZnBr4", "space_group": "Pnma", "share_of_atoms": 0.389, "formation_energy_eV_per_atom": -1.683, "structure_is_from": "the Materials Project"}, {"formula": "ZnBr2", "space_group": "I4_1/acd", "share_of_atoms": 0.167, "formation_energy_eV_per_atom": -1.011, "structure_is_from": "the Materials Project"}], "energy_above_that_mixture_meV_per_atom": 3}, "notes_on_the_results": {"notes": ["Through its 4 Br, Zn shares edges with 4 In, and corners with 4 In. Through its 8 Br, In shares faces with 5 In, edges with 2 Zn, and corners with 2 Zn and 2 In. That count leaves out Cs.", "No moments survive from a start with parallel spins.", "The band gap is direct, at the zone-boundary point k = (0, 0, 1). Here k is in the reciprocal axes of the conventional cell."], "on_the_method": {"known_error": "On compounds with a large volume per atom in our tests, it missed measured formation enthalpies by 0.06 eV per atom and volumes by 1.7% on average. Its competing phases and elements may have used any of our builds. Put on one zero, their energies agreed within 0.13 meV per atom in nine of ten, but about one magnetic run in fifty ended in another state."}}, "run_times": {"relaxation_and_ground_state": ["The learned potential PET-MAD, first guess at the structure, which DFT may not use (18 atoms): 11 s on 4 vCPUs (Intel Xeon).", "r²SCAN+rVV10 single point (18 atoms, 16 k-points, spin-polarised): 20 s on 4 vCPUs (Intel Xeon).", "r²SCAN+rVV10 relaxation, 2 runs (18 atoms): 11 s (16 k-points, 6 steps) and 11 s (75 k-points, 2 steps) on 16 vCPUs (Intel Xeon).", "r²SCAN+rVV10 single point with band energies (18 atoms, 16 k-points, bands at 38 k-points): 10 s on 16 vCPUs (Intel Xeon).", "r²SCAN+rVV10 single point with band energies (18 atoms, 16 k-points, bands at 11 k-points): 21 s on 4 vCPUs (Intel Xeon).", "Together these used 12 vCPU-minutes."]}}